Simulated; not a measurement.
{"formula": "CsHSi2O5", "space_group": "Pnma", "property": "surface energy and band edges", "of": {"face": "(0 1 0)", "termination": "half a plane of O, with half a plane of H at 0.24 Å, half a plane of O at 0.52 Å, Si at 0.86 Å, CsO at 2.45 Å, Si at 4.04 Å, 2 O at 4.40 Å, H at 4.66 Å, 2 O at 4.92 Å and Si at 5.28 Å beneath it as cut"}, "method": {"name": "r²SCAN on a slab, with HSE06 for the band edges that are marked so", "program": "dft", "known_error": "In our tests on ten faces, ionisation energies were on average 0.4 eV off in HSE06 and 0.8 in r²SCAN, and up to 1.1 and 1.7 too low (MgO), and seven faces' affinities 0.3 and 0.4 eV off on average, and up to 0.9 and 1.2; the surface energy is untested."}, "notes": ["The band edges are the crystal's own, and leave out the face's states in the gap.", "The cut isn't flat, but goes round some atoms.", "The cut breaks 18.7 Cs–O (3.07 to 3.34 Å) and 3.1 H–O (1.20 Å) bonds per nm², for the two new faces together.", "The slab is bare and stoichiometric. A learned potential (PET-OMat) chose its cut and starting positions, from which r²SCAN relaxed it, with its middle held. A reconstruction may have been missed.", "The remaining notes are on the crystal's structure and ground state.", "The gap in r²SCAN is typically 20 to 30% too narrow, by our tests."], "caution": "Some of these results are doubtful; see the notes after them.", "structure": {"cell": {"a": 4.984, "b": 8.84, "c": 12.866}, "sites": [["Cs", "4c", 0.0721, 0.25, 0.4436], ["H", "4a", 0, 0, 0], ["Si", "8d", 0.027, 0.5701, 0.1818], ["O", "4c", 0.4508, 0.25, 0.6556], ["O", "8d", 0.1036, 0.027, 0.0822], ["O", "8d", 0.221, 0.532, 0.2808]], "relaxed_in": "r²SCAN", "starting_structure": "a calculated one from the Materials Project", "slab": {"atoms": 108, "thickness_A": 26.5, "surface_cell": {"a": 4.98, "b": 12.87, "gamma": 90.0}}}, "values": {"surface_energy_J_per_m2": 0.4, "ionisation_energy_eV": 6.79, "electron_affinity_eV": 1.26, "ionisation_energy_hse06_eV": 7.62, "electron_affinity_hse06_eV": 1.02, "gap_at_face_eV": 4.33, "filled_surface_states_above_valence_top_eV": 1.2, "tensile_surface_stress_averaged_over_directions_N_per_m": -0.1, "outer_atoms_move_out_from_slab_middle_A": {"O": {"least": -0.49, "greatest": -0.27}}}, "ground_state": {"method": "r²SCAN", "program": "dft", "energy_above_hull_meV_per_atom": 0, "magnetic_order": "none"}, "notes_on_the_results": {"notes": ["Relaxing moves H atoms by up to 1.8 Å, so the values are of a face that has rearranged, and may no longer end as it was cut."]}, "run_times": {"this_property": ["The learned potential PET-OMat, first guess at the structure, which DFT may not use (36 atoms): 18 s on 4 vCPUs (AMD EPYC).", "The learned potential PET-OMat, screening and relaxations of candidate slabs, 4 runs: from 2.3 min (at most 128 atoms, 1 face) to 22 min (at most 128 atoms, 12 faces) on 16 vCPUs, summing to 35 min.", "r²SCAN relaxation in a fixed cell, 6 runs (8 k-points, cell with vacuum): from 23 s (36 atoms, 6 steps) to 2.3 min (108 atoms, 11 steps) on 16 vCPUs (AMD EPYC), summing to 8.1 min.", "r²SCAN single point, 8 runs (cell with vacuum): from 16 s (72 atoms, 3 k-points) to 61 s (108 atoms, 10 k-points) on 16 vCPUs (AMD EPYC), summing to 4.5 min.", "r²SCAN single point, 4 runs (36 atoms): from 20 s (40 k-points) to 35 s (6 k-points, cell with vacuum) on 4 vCPUs (AMD EPYC), summing to 1.7 min.", "r²SCAN single point with band energies, 3 runs (cell with vacuum): from 56 s (72 atoms, 15 k-points, bands at 22 k-points) to 2.6 min (108 atoms, 10 k-points, bands at 18 k-points) on 16 vCPUs (AMD EPYC), summing to 5.8 min.", "r²SCAN single point with band energies, 2 runs (36 atoms, bands at 1 k-point): 17 s (18 k-points) and 18 s (20 k-points) on 4 vCPUs (AMD EPYC).", "HSE06 single point with band energies (36 atoms, 18 k-points, bands at 2 k-points): 25 s on 32 vCPUs (AMD EPYC).", "HSE06 single point, 3 runs (cell with vacuum): from 45 s (36 atoms, 6 k-points) to 90 s (72 atoms, 3 k-points) on 16 vCPUs (AMD EPYC), summing to 3.7 min.", "Together these used 16 vCPU-hours.", "These runs were for 3 cuts of its faces together."]}}